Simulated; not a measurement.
{"formula": "Mn2SiSe4", "space_group": "Pnma", "property": "Bader charges", "method": {"name": "r²SCAN, with Bader's analysis of the density", "program": "our DFT code", "known_error": "In our tests on over 100 crystals, our DFT code's and VASP's mean charges of an element differed by 0.01 e in the median, and by about 0.3 e at most, in perchlorates, where our DFT code's match a calculation with all the electrons."}, "notes": ["A Bader charge is not an oxidation state: in a salt it's usually smaller, and in an alloy it also counts how the atoms share the space.", "Our own script averages the atoms' charges, and gives any maximum of the density on a bond between two like atoms of a non-metal or metalloid to those atoms.", "The remaining notes are on the crystal's structure and ground state.", "r²SCAN can choose the wrong magnetic order, or give one to a crystal that really has none."], "caution": "The crystal's structure or ground state is in some doubt; see the notes after the results.", "structure": {"cell": {"a": 13.281, "b": 7.755, "c": 6.238}, "sites": [["Mn", "4a", 0, 0, 0], ["Mn", "4c", 0.2313, 0.25, 0.4926], ["Si", "4c", 0.4114, 0.25, 0.9058], ["Se", "4c", 0.0696, 0.25, 0.7421], ["Se", "4c", 0.4077, 0.25, 0.2673], ["Se", "8d", 0.1679, 0.5191, 0.2493]], "relaxed_in": "r²SCAN", "starting_structure": "a calculated one from the Materials Project"}, "values": {"mean_charges_e": {"Mn": 1.2, "Si": 2.21, "Se": -1.15}, "mean_basin_volumes_Å3": {"Mn": 12.8, "Si": 8.6, "Se": 31.6}}, "ground_state": {"method": "r²SCAN", "program": "our DFT code", "energy_above_hull_meV_per_atom": 7, "magnetic_order": "antiferromagnetic"}, "notes_on_the_results": {"notes": ["The remaining notes are on the crystal's structure and ground state.", "Without a U, the gap in r²SCAN of a compound with moments on an open d shell can be several times too narrow."]}, "run_times": {"this_property": ["Our DFT code, r²SCAN single point with Bader charges (28 atoms, 72 k-points, spin-polarised): 76 s on 16 vCPUs (AMD EPYC)."]}}